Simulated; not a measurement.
{"formula": "Rb2Pu2O5", "space_group": "P4/mmm", "property": "electric field gradients and quadrupole couplings", "method": {"name": "r²SCAN+U (U = 1 eV on Pu)", "program": "dft", "known_error": "In our tests on 74 crystals, none a known magnet or with a U, 83 quadrupole couplings lay typically 10% from the measured ones, but small ones can be far off, and in four salts with nearly degenerate d orbitals Fe's Mössbauer splittings were mostly 1.6 to 3 times too large."}, "notes": ["The gradients are for atoms at rest. Vzz is the tensor's principal value of largest size. A coupling is the size of eQVzz/h, for the isotope's tabulated quadrupole moment Q (Stone, IAEA, INDC(NDS)-0833, 2021). A site's number counts its element's sites in the structure's order.", "Spin–orbit coupling is left out, which can move the gradients at and beside Pu. In our tests it moved some heavy elements' by next to nothing, and Bi's in Bi₂Se₃ by over half.", "The remaining notes are on the crystal's structure and ground state.", "r²SCAN+U can choose the wrong magnetic order, or give one to a crystal that really has none."], "caution": "The crystal's structure or ground state is in some doubt; see the notes after the results.", "values": {"sites": {"Rb1": {"Vzz_1e21_V_per_m2": -1.12, "asymmetry": 0.28, "Vzz_axis": "at right angles to c", "isotope": "87Rb", "quadrupole_coupling_size_MHz": 3.61, "highest_NQR_line_MHz": 1.83}, "Rb2": {"Vzz_1e21_V_per_m2": -8.42, "asymmetry": 0.49, "Vzz_axis": "along c", "isotope": "87Rb", "quadrupole_coupling_size_MHz": 27.2, "highest_NQR_line_MHz": 14.1}, "Pu": {"Vzz_1e21_V_per_m2": null}, "O1": {"Vzz_1e21_V_per_m2": -0.8, "asymmetry": 0.28, "isotope": "17O", "quadrupole_coupling_size_MHz": 0.495, "highest_NQR_line_MHz": 0.146}, "O2": {"Vzz_1e21_V_per_m2": -3.47, "asymmetry": 0.35, "isotope": "17O", "quadrupole_coupling_size_MHz": 2.15, "highest_NQR_line_MHz": 0.629}}}, "structure": {"cell": {"a": 4.33, "c": 9.051}, "sites": [["Rb", "1a", 0, 0, 0], ["Rb", "1b", 0, 0, 0.5], ["Pu", "2h", 0.5, 0.5, 0.2373], ["O", "1c", 0.5, 0.5, 0], ["O", "4i", 0, 0.5, 0.2722]], "relaxed_in": "r²SCAN+U (U = 1 eV on Pu)", "starting_structure": "a calculated one from the Materials Project"}, "ground_state": {"method": "r²SCAN+U", "program": "dft", "energy_above_hull_meV_per_atom": 122, "magnetic_order": "antiferromagnetic"}, "notes_on_the_results": {"notes": ["In 10²¹ V/m², Vzz comes out as +76.3 (asymmetry 0.08) at Pu. That isn't given as a value, since the f shell may be partly filled, and this calculation can't be relied on for which of its orbitals are filled.", "The gradients are those of the magnetic state, whose order, uneven filling of the orbitals or slight distortion can give a site a gradient or an asymmetry that the structure's symmetry forbids. Where it makes a site's atoms differ, the largest is given. Vzz runs from −3.47 to −1.91 at O2. An NQR line leaves out the hyperfine field of that order, which would split it.", "The remaining notes are on the crystal's structure and ground state.", "The ground state's moments on plutonium are the spins alone, without the orbital moments that spin–orbit coupling brings. The real moments on plutonium, and their order, may be quite different, or they may vanish.", "An order of the f orbitals strains the crystal by up to 0.6% and shifts atoms by up to 0.06 Å, which is averaged out in the structure that is given.", "The electrons with a U may settle in several states, and this is the lowest that a search found in this cell."]}, "run_times": {"this_property": ["r²SCAN+U single point with electric field gradients (18 atoms, 140 k-points, spin-polarised): 2.4 min on 16 vCPUs (Intel Xeon)."]}}